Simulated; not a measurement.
{"defect": "a vacancy of O", "place": "6.9 Å from the electrode's outer plane at interface 1, in the monoclinic HfO₂", "stack": "monoclinic HfO₂(010) between TiN(001) electrodes", "series": ["A vacancy of O (4-fold in the interior), in a stack of monoclinic HfO₂(010) between TiN(001) electrodes, by its depth"], "model": "The clean cell has 288 atoms and an area of 107 Å², with sides of 10.6 and 10.7 Å. It repeats the electrode and the oxide with no vacuum, so it's a shorted capacitor with two interfaces, whose outer planes of metal are 21.5 Å apart. The electrode is 5 atomic planes of rock-salt TiN(001). It's strained by +2.5% and −3.0% in the plane, to fit the oxide, which has r²SCAN's lattice. The oxide has its exact formula, with no further oxygen for the electrode. From interface 1 to 2, its planes of 8 cations have 12, 12, 16, 16, 16, 16, 13 and 11 O atoms before, between and after them. The electrode has drawn O outwards, so that the oxide's outer layers are rebuilt and have O vacancies of their own. The learned potential PET-MAD annealed its faces from 2200 K, with springs that kept the electrode whole and the layers from mixing. r²SCAN took the lowest of 3 such stacks, tried 14 local disturbances on it (none of the last round lowered it by over 0.06 eV), and relaxed its atoms and period. It is one model, and a real interface has many structures. ", "method": "Plane-wave PAW DFT, with waves that fade out about a cutoff of 510 eV and end at 561, a shifted 2×2×1 k-mesh and 0.2 eV of Gaussian smearing, extrapolated to none. The meta-GGA r²SCAN and the screened hybrid HSE06 each relaxed all the atoms, and the meta-GGA LAK is a single point on r²SCAN's structures. Each functional's last run had a search for lower electronic states, and a free spin unless a note says otherwise. A hybrid gives the oxide the widest gap of these, and is the least suited to the metal. The learned potential PET-MAD relaxed 11 starts at this site. r²SCAN relaxed 3 of the resulting forms and the unrelaxed site, and then the lowest with its ions moved as for a higher and a lower charge. HSE06 began from r²SCAN's lowest, from any near rival of another charge, from the unrelaxed site, and with those moves if a level lay near the Fermi level. Before r²SCAN's lowest form was chosen, another learned potential relaxed 64 distortions of the best so far, and r²SCAN relaxed 3 of the new forms that it gave. The lattice is the clean stack's. Every formation energy includes r²SCAN's step to a 4×4×1 mesh, which is −0.00 eV. The oxide's band edges are its bulk's in the same functional, lined up by the potential at its inner atoms. The cell is neutral, so any charge on the defect comes from the electrodes, whose Fermi level sets it. Every value is for this cell's 9.4 × 10¹³ defects per cm², with no correction to a lone defect. Inside the oxide that density favours smaller charges, lowers a positive defect's levels and raises a negative one's. No value has vibrations or temperature.", "known_errors": "Against 10 measured barriers for electrons, in stacks with stoichiometric interfaces, HSE06 was 1.34 eV off on average (42% of their size), mostly too low. That failed our check, as it did no better between like cases than predicting no change. Against 8 measured barriers for electrons, in stacks with oxidised interfaces, HSE06 was 0.80 eV off on average (25% of their size), mostly too low. That failed our check, as it did no better between like cases than predicting no change. A defect's shift of the barrier had the measured sign in 9 of 9 cases in HSE06, as a median over sites, though 7 of those medians were under 0.1 eV. No formation energy or size of a shift was checked. Where this model's barriers differ from a real gate's, a defect inside the oxide can take another charge there, and its energy differs by about its charge times that. In r²SCAN, doubling the cell's area (at one k-point) lowered the formation energies of charged defects inside the oxide by 0.07 to 0.21 eV in HfO₂ (four cases, averaging 3.5% of their mean size) and by 0.4 to 0.5 eV in SiO₂ (three, 23%). It moved two in amorphous Al₂O₃ by −0.1 and +0.7 eV, the second of which had rebuilt the small cell's glass, and two at an interface by up to 0.06 eV. A harder search, from other random starts, agreed within 0.02 eV in 22 of 23 sampled cases, and lowered one O vacancy in a glass by 1.4 eV (23%). Both used only PET-MAD. Further starts from another learned potential lowered 5 of 50 cases by over 0.1 eV, by a median of 0.4 eV (19%) and up to 4.8, and the method says whether this case had those. No search annealed, so a lower form can still be missed, above all in a glass.", "notes": ["The clean oxide has filled states of its own in its gap, 0.6 eV under the Fermi level in r²SCAN."], "conventions": "A formation energy exchanges atoms with O₂ molecules. Edges and peaks count from the Fermi level, and the near atoms' places from the defect, with z rising through the oxide from interface 1 to 2. The barrier runs from the Fermi level to the oxide's conduction edge, and HSE06's is for its own relaxed stack. The bands' shift fades towards a far electrode because the two are shorted. A peak is one in the density of Kohn–Sham states on the oxide's atoms near the defect, between −5 and +2.8 eV, and isn't a charge transition level. An orbital of both spins that lay wholly on those atoms would count as two states. The defect's charge state counts from the clean site, and is inferred from the count of electrons, the spin and the electrode's gain of Bader electrons, where those agree. Other charge states are given if they were found within 0.7 eV in r²SCAN, or 0.35 in HSE06. The electrode's gain is a tenth to four fifths of the charge, since the oxide's polarisation offsets part of it, and its outer layer can take part. The energy of moving this site's O atom elsewhere is the vacancy's formation energy plus that of the O in its new place, in a separate cell with r²SCAN's structure, so the two don't interact. A negative scavenging energy means that the electrode's interior would take it. An O that is added at the interface often takes another's site and pushes that one along it or into the oxide, so its energy depends on this model's structure.", "the_site_in_the_clean_stack_in_r²SCAN": [{"atom": "O171", "bonds_angstrom": ["Hf 2.08", "Hf 2.15", "Hf 2.24", "Hf 2.25"], "bader_charge": -1.38}], "formation_energy_eV": {"HSE06": 6.29, "LAK": 6.48, "r²SCAN": 6.56}, "inferred_charge_state": {"HSE06": "0", "LAK": "0", "r²SCAN": "0"}, "scavenging_energies_eV": {"on an inner site of the electrode's N, which is pushed towards the interface or into it": {"HSE06": 6.66, "LAK": 6.74, "r²SCAN": 6.66}, "in a vacancy of N that the electrode already has": {"HSE06": 2.28, "LAK": 2.04, "r²SCAN": 2.0}}, "agreement_of_the_functionals": {"formation_energy": "the same sign in all, with a spread of 0.27 eV, or 4% of its mean size"}, "relaxed_structure": {"HSE06": {"bonds_angstrom": {"Hf155": {"O141": 2.07, "O151": 2.07, "O145": 2.08, "O163": 2.09, "O167": 2.13}, "Hf184": {"O199": 2.04, "O176": 2.04, "O194": 2.12, "O188": 2.12, "O189": 2.19, "O168": 2.29}, "Hf158": {"O138": 1.98, "O162": 2.04, "O174": 2.05, "O141": 2.1, "O168": 2.16}, "Hf177": {"O162": 2.04, "O185": 2.06, "O167": 2.12, "O189": 2.14, "O173": 2.16, "O193": 2.29}}, "distances_across_the_vacancy_angstrom": {"Hf155–Hf177": {"now": 3.29, "clean": 3.32}, "Hf155–Hf158": {"now": 3.33, "clean": 3.36}, "Hf158–Hf177": {"now": 3.39, "clean": 3.41}, "Hf184–Hf158": {"now": 3.41, "clean": 3.43}, "Hf184–Hf177": {"now": 3.59, "clean": 3.59}, "Hf155–Hf184": {"now": 3.92, "clean": 3.96}}, "largest_move_of_a_host_atom_angstrom": {"within 5 Å": 0.12, "beyond": 0.03}, "near_atoms_angstrom": {"Hf155": [1.22, -0.67, -1.51], "Hf184": [-1.34, -0.8, 1.46], "Hf158": [-1.3, 1.46, -1.09], "Hf177": [1.39, 1.49, 0.97], "O189": [0.1, 0.55, 2.4], "O162": [0.28, 2.53, -0.38], "O167": [2.58, 0.05, -0.03], "O141": [-0.1, 0.53, -2.55], "O168": [-2.69, 0.09, -0.16], "O163": [1.28, -2.47, -0.43], "O176": [-1.43, -2.46, 0.28], "O151": [-0.01, -2.0, -2.51], "O174": [-2.24, 2.5, 0.41], "O199": [-0.4, -1.87, 2.91], "O145": [2.53, 0.61, -2.49], "Hf159": [-0.48, -3.42, -1.14], "O187": [2.26, -1.9, 2.16], "O194": [-2.54, 0.56, 2.57], "O193": [2.74, 0.56, 2.57], "O173": [3.09, 2.55, 0.17], "O185": [1.43, 3.2, 2.11], "O138": [-2.22, 2.4, -2.57], "O188": [-3.05, -1.86, 2.13]}}, "r²SCAN": {"bonds_angstrom": {"Hf155": {"O141": 2.07, "O151": 2.07, "O145": 2.08, "O163": 2.1, "O167": 2.13}, "Hf184": {"O199": 2.03, "O176": 2.04, "O194": 2.13, "O188": 2.13, "O189": 2.19, "O168": 2.28}, "Hf158": {"O138": 1.98, "O162": 2.03, "O174": 2.05, "O141": 2.1, "O168": 2.16}, "Hf177": {"O162": 2.04, "O185": 2.06, "O167": 2.12, "O189": 2.13, "O173": 2.17, "O193": 2.28}}, "distances_across_the_vacancy_angstrom": {"Hf155–Hf177": {"now": 3.29, "clean": 3.32}, "Hf155–Hf158": {"now": 3.33, "clean": 3.37}, "Hf158–Hf177": {"now": 3.39, "clean": 3.4}, "Hf184–Hf158": {"now": 3.4, "clean": 3.42}, "Hf184–Hf177": {"now": 3.59, "clean": 3.58}, "Hf155–Hf184": {"now": 3.92, "clean": 3.96}}, "largest_move_of_a_host_atom_angstrom": {"within 5 Å": 0.13, "beyond": 0.03}}}, "electrons": {"HSE06": {"oxide_edges_nearest_the_defect_in_the_clean_stack_eV": {"valence": -4.62}, "those_edges_as_the_layer_of_defects_shifts_them_eV": {"valence": -4.63, "conduction": 1.05}, "peaks_that_it_adds_in_that_gap": [{"eV": -2.0, "state": "filled", "states_on_the_near_atoms": 1.8, "mostly_on": ["Hf155", "Hf184", "Hf158", "Hf177"]}], "bader_electrons_gained_by_the_electrode": 0.0, "bader_charges": {"Hf155": 1.98, "Hf184": 2.57, "Hf158": 2.56, "Hf177": 2.6}, "their_changes_from_the_clean_stack": {"Hf155": -0.76, "Hf184": -0.19, "Hf158": -0.18, "Hf177": -0.17}, "spin_on_the_near_atoms_muB": 0.0, "shift_of_the_oxide's_bands_eV_by_distance_from_that_interface": {"5 Å": 0.0, "9 Å": -0.01, "12 Å": -0.01, "15 Å": -0.01, "17 Å": 0.0}}, "LAK": {"oxide_edges_nearest_the_defect_in_the_clean_stack_eV": {"valence": -3.96}, "those_edges_as_the_layer_of_defects_shifts_them_eV": {"valence": -3.96, "conduction": 0.85}, "peaks_that_it_adds_in_that_gap": [{"eV": -1.8, "state": "filled", "states_on_the_near_atoms": 1.8, "mostly_on": ["Hf155", "Hf184", "Hf158", "Hf177"]}], "bader_electrons_gained_by_the_electrode": -0.01, "bader_charges": {"Hf155": 1.93, "Hf184": 2.58, "Hf158": 2.58, "Hf177": 2.61}, "their_changes_from_the_clean_stack": {"Hf184": -0.19, "Hf158": -0.16, "Hf177": -0.16}, "spin_on_the_near_atoms_muB": 0.0, "shift_of_the_oxide's_bands_eV_by_distance_from_that_interface": {"5 Å": 0.0, "9 Å": 0.0, "12 Å": 0.0, "15 Å": 0.0, "17 Å": 0.0}}, "r²SCAN": {"oxide_edges_nearest_the_defect_in_the_clean_stack_eV": {"valence": -3.81}, "those_edges_as_the_layer_of_defects_shifts_them_eV": {"valence": -3.8}, "peaks_that_it_adds_in_that_gap": [{"eV": -1.6, "state": "filled", "states_on_the_near_atoms": 1.8, "mostly_on": ["Hf155", "Hf184", "Hf158", "Hf177"]}], "bader_electrons_gained_by_the_electrode": -0.01, "bader_charges": {"Hf155": 1.98, "Hf184": 2.51, "Hf158": 2.51, "Hf177": 2.54}, "their_changes_from_the_clean_stack": {"Hf155": -0.72, "Hf184": -0.21, "Hf158": -0.18, "Hf177": -0.18}, "spin_on_the_near_atoms_muB": 0.0, "shift_of_the_oxide's_bands_eV_by_distance_from_that_interface": {"5 Å": 0.0, "9 Å": 0.0, "12 Å": 0.0, "15 Å": 0.0, "17 Å": 0.0}}}, "run_times": ["search of the defect's forms with the learned potential PET-MAD, 5 runs (287 to 289 atoms): 107 to 526 s each on 16 vCPUs (AMD EPYC).", "relaxation with r²SCAN, 19 runs (287 to 289 atoms): 193 to 729 s each on 16 vCPUs (AMD EPYC).", "single point with r²SCAN, 12 runs (287 to 289 atoms): 289 to 1,589 s each on 32 vCPUs (AMD EPYC, AMD EPYC 9755, Intel Xeon).", "relaxation with r²SCAN, 9 runs (287 atoms): 581 to 3,330 s each on 32 vCPUs (AMD EPYC 9755, Intel Xeon).", "relaxations with a learned potential, and not DFT, 5 runs (287 to 289 atoms): 9 to 16 s each on one shared H100.", "single point with HSE06, 6 runs (287 to 289 atoms): 215 to 312 s each on one H200.", "relaxation with HSE06 (288 atoms): 38 s on one H200.", "relaxation with HSE06, 2 runs (287 atoms): 1,463 to 2,190 s each on 60 vCPUs (AMD EPYC).", "single point with HSE06 (287 atoms): 221 s on one H100.", "single point with LAK, 6 runs (287 to 289 atoms): 785 to 1,743 s each on 32 vCPUs (AMD EPYC, AMD EPYC 9755, Intel Xeon).", "survey of an interstitial's places with the learned potential PET-MAD, 2 runs (289 atoms): 107 to 192 s each on 16 vCPUs (AMD EPYC).", "single point with PBEsol, 5 runs (287 to 289 atoms): 450 to 705 s each on 32 vCPUs (AMD EPYC)."]}